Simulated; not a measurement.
{"formula": "CdO2", "space_group": "Pa-3", "property": "phonon spectrum", "method": {"name": "harmonic phonons by finite displacements in r²SCAN", "program": "The DFT code for the forces and phonopy 4.13 for the interpolation, with our own scripts for the force constants and sums", "known_error": "In our tests of r²SCAN on insulators without moments, the highest optical frequency at Γ, without any longitudinal shift, was typically 1.3% from the measured one (91 crystals) and the entropy at 298 K 1.2% (62), with nine in ten within about 6 and 4%, but one soft polar mode was 30% too low."}, "notes": ["The force constants are from frozen waves at 5 distinct wavevectors, on a superlattice that is at least 15 Å across.", "The LO–TO splitting is from Born charges and ε∞ found by perturbation theory with r²SCAN.", "The sums over the modes are given whether or not the crystal survives to each temperature, and leave out anharmonicity and thermal expansion.", "An instability between the calculated wavevectors could be missed, as could a weak one to a uniform strain.", "The Debye temperature is that of a Debye spectrum with the same mean frequency, and can lie far from the usual one, which rests on the sound waves.", "The dispersion's lines are in the reciprocal axes of the conventional cell, and run from Γ up to the wave that doubles the primitive cell. A point with * is interpolated, which is least sure for the lowest branches, and can make a real mode imaginary. At ζ = 0 the longitudinal modes have their shift for that direction.", "The remaining notes are on the crystal's structure and ground state.", "The gap of an oxide of Zn, Cd, In or tetravalent Sn in r²SCAN is often half the real one."], "values": {"has_imaginary_modes": false, "highest_frequency_cm-1": 874, "optical_frequencies_at_gamma_cm-1": [81, 81, 82, 82, 82, 96, 137, 137, 137, 223, 223, 223, 231, 308, 308, 308, 326, 326, 336, 336, 336, 348, 348, 359, 359, 359, 402, 402, 402, 872, 872, 872, 874], "frequencies_at_zone_boundary_cm-1": {"X": [63, 63, 63, 63, 114, 114, 116, 116, 122, 122, 134, 134, 219, 219, 239, 239, 286, 286, 321, 321, 333, 333, 333, 333, 354, 354, 365, 365, 402, 402, 406, 406, 872, 872, 873, 873], "R": [82, 82, 82, 82, 84, 84, 84, 84, 190, 190, 190, 190, 202, 202, 202, 202, 244, 244, 244, 244, 371, 371, 371, 371, 376, 376, 376, 376, 385, 385, 385, 385, 873, 873, 873, 873], "M": [83, 83, 83, 83, 97, 97, 97, 97, 159, 159, 159, 159, 210, 210, 210, 210, 296, 296, 296, 296, 324, 324, 324, 324, 379, 379, 379, 379, 399, 399, 399, 399, 872, 872, 872, 872]}, "dispersion_cm-1": {"(ζ, 0, 0)": {"ζ = 0": [0, 0, 0, 81, 81, 82, 82, 84, 96, 137, 137, 139, 223, 223, 231, 262, 308, 308, 326, 326, 336, 336, 336, 348, 348, 350, 359, 359, 402, 402, 402, 402, 872, 872, 872, 874], "ζ = 1/4*": [36, 36, 78, 78, 82, 95, 97, 101, 104, 133, 133, 143, 221, 228, 228, 254, 289, 305, 312, 327, 331, 338, 341, 342, 352, 353, 356, 365, 401, 403, 403, 405, 872, 872, 872, 873], "ζ = 1/2": [63, 63, 63, 63, 114, 114, 116, 116, 122, 122, 134, 134, 219, 219, 239, 239, 286, 286, 321, 321, 333, 333, 333, 333, 354, 354, 365, 365, 402, 402, 406, 406, 872, 872, 873, 873]}, "(ζ, ζ, 0)": {"ζ = 0": [0, 0, 0, 81, 81, 82, 82, 84, 96, 137, 137, 139, 223, 223, 231, 262, 308, 308, 326, 326, 336, 336, 336, 348, 348, 350, 359, 359, 402, 402, 402, 402, 872, 872, 872, 874], "ζ = 1/4*": [51, 55, 84, 87, 88, 93, 96, 108, 127, 129, 145, 145, 209, 223, 225, 239, 288, 293, 305, 320, 326, 334, 337, 344, 357, 366, 369, 372, 397, 401, 403, 403, 872, 872, 872, 873], "ζ = 1/2": [83, 83, 83, 83, 97, 97, 97, 97, 159, 159, 159, 159, 210, 210, 210, 210, 296, 296, 296, 296, 324, 324, 324, 324, 379, 379, 379, 379, 399, 399, 399, 399, 872, 872, 872, 872]}, "(ζ, ζ, ζ)": {"ζ = 0": [0, 0, 0, 81, 81, 82, 82, 84, 96, 137, 137, 139, 223, 223, 231, 262, 308, 308, 326, 326, 336, 336, 336, 348, 348, 350, 359, 359, 402, 402, 402, 402, 872, 872, 872, 874], "ζ = 1/4": [62, 62, 80, 80, 85, 99, 107, 107, 131, 151, 151, 157, 210, 210, 220, 237, 271, 271, 297, 297, 339, 340, 340, 363, 363, 371, 371, 376, 390, 400, 400, 401, 872, 872, 872, 873], "ζ = 1/2": [82, 82, 82, 82, 84, 84, 84, 84, 190, 190, 190, 190, 202, 202, 202, 202, 244, 244, 244, 244, 371, 371, 371, 371, 376, 376, 376, 376, 385, 385, 385, 385, 873, 873, 873, 873]}}, "density_of_states": {"bin_width_cm-1": 50, "percent_of_modes": [1, 17, 10, 5, 11, 8, 13, 18, 6, 0, 0, 0, 0, 0, 0, 0, 0, 11]}, "mean_frequency_cm-1": 312, "mean_frequency_by_element_cm-1": {"Cd": 126, "O": 405}, "debye_temperature_of_the_mean_frequency_K": 598, "widest_gap_cm-1": 466, "branch_groups": [{"branches": 12, "range_cm-1": [0, 190], "kinetic_energy_percent": {"Cd": 90, "O": 10}}, {"branches": 20, "range_cm-1": [202, 406], "kinetic_energy_percent": {"O": 94}}, {"branches": 4, "range_cm-1": [872, 874], "kinetic_energy_percent": {"O": 100}}], "zero_point_energy_meV_per_atom": 58.0, "vibrational_free_energy_meV_per_atom": {"50 K": 58, "100 K": 55, "200 K": 43, "298 K": 22, "600 K": -80, "1000 K": -270}, "vibrational_entropy_J_per_K_mol_atoms": {"50 K": 2.2, "100 K": 7.1, "200 K": 16.6, "298 K": 24.1, "600 K": 39.4, "1000 K": 51.7}, "isochoric_heat_capacity_J_per_K_mol_atoms": {"50 K": 4.5, "100 K": 10.1, "200 K": 17.1, "298 K": 20.2, "600 K": 23.4, "1000 K": 24.3}, "isochoric_specific_heat_at_298_K_J_per_g_K": 0.419, "mean_on_site_force_constant_N_per_m": {"Cd": 139, "O": 201}, "rms_displacement_along_one_axis_at_298_K_Å": {"Cd": 0.088, "O": 0.093}, "rms_displacement_along_one_axis_at_0_K_Å": {"Cd": 0.038, "O": 0.059}}, "structure": {"cell": {"a": 5.314}, "sites": [["Cd", "4a", 0, 0, 0], ["O", "8c", 0.4193, 0.4193, 0.4193]], "relaxed_in": "r²SCAN", "starting_structure": "a calculated one from the Materials Project"}, "ground_state": {"method": "r²SCAN", "program": "dft", "energy_above_hull_meV_per_atom": 177, "magnetic_order": "none"}, "notes_on_the_results": {"notes": ["The optical frequencies at Γ are without the shift of the longitudinal modes, which takes none above the highest.", "The zone's boundary is listed only where a wave doubles the cell. The softest mode there has 84% of its kinetic energy on Cd and 16% on O, and moves the atoms mostly across the wavevector. Cd moves furthest."]}, "run_times": {"this_property": ["r²SCAN single point, 5 runs (12 atoms, 128 k-points): 10 to 29 s each on 4 vCPUs (AMD EPYC), summing to 2.0 min.", "r²SCAN single point, 18 runs: from 11 s (24 atoms, 64 k-points) to 82 s (48 atoms, 32 k-points) on 16 vCPUs, summing to 7.8 min.", "r²SCAN DFPT permittivity and Born charges with their ground state (12 atoms, 5×5×5 k-mesh, further k-points of its own for the field's response): 16 s on 4 vCPUs (Intel Xeon 6975P-C).", "phonopy, phonon spectrum and thermal properties from given force constants (12 atoms): 2 s on 4 vCPUs (Intel Xeon).", "phonopy, phonon density of states from given force constants (12 atoms): 2 s on 4 vCPUs (Intel Xeon).", "phonopy, phonon dispersion from given force constants (12 atoms): 1 s on 4 vCPUs (Intel Xeon).", "Together these used 2.2 vCPU-hours."]}}